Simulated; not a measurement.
{"formula": "BaAgAu2Ga2", "space_group": "P-3m1", "property": "electric field gradients and quadrupole couplings", "method": {"name": "r²SCAN", "program": "dft", "known_error": "These runs use's own PAW data, which differ from the ground state's."}, "notes": ["The gradients are for atoms at rest. Vzz is the tensor's principal value of largest size. A coupling is the size of eQVzz/h, for the isotope's tabulated quadrupole moment Q (Stone, IAEA, INDC(NDS)-0833, 2021).", "Spin–orbit coupling is left out, which can move the gradients at and beside Au. In our tests it moved some heavy elements' by next to nothing, and Bi's in Bi₂Se₃ by over half."], "caution": "Some of these results are doubtful; see the notes after them.", "values": {"sites": {"Ba": {"Vzz_1e21_V_per_m2": -7.78, "asymmetry": 0.0, "isotope": "137Ba", "quadrupole_coupling_size_MHz": 44.4, "highest_NQR_line_MHz": 22.2}, "Ag": {"Vzz_1e21_V_per_m2": 4.5, "asymmetry": 0.0}, "Au": {"Vzz_1e21_V_per_m2": 7.77, "asymmetry": 0.0, "Vzz_axis": "along c (towards a neighbouring Ga)", "isotope": "197Au", "quadrupole_coupling_size_MHz": 103, "highest_NQR_line_MHz": 51.4}, "Ga": {"Vzz_1e21_V_per_m2": 4.45, "asymmetry": 0.0, "isotope": "69Ga", "quadrupole_coupling_size_MHz": 18.4, "highest_NQR_line_MHz": 9.19}}}, "structure": {"cell": {"a": 4.501, "c": 7.723}, "sites": [["Ba", "1a", 0, 0, 0], ["Ag", "1b", 0, 0, 0.5], ["Au", "2d", "1/3", "2/3", 0.3168], ["Ga", "2d", "1/3", "2/3", 0.6789]], "relaxed_in": "r²SCAN", "starting_structure": "a calculated one from the Alexandria database"}, "ground_state": {"method": "r²SCAN", "program": "dft", "energy_above_hull_meV_per_atom": 29, "magnetic_order": "none"}, "notes_on_the_results": {"notes": ["At Au, a coarser mesh of k-points changes the gradient by 15%.", "By Löwdin's projections in the DFT code, Au's d orbitals hold 9.61 electrons, and dxy + dx²−y² − (dxz + dyz)/2 − dz² is −0.04, with z along the axis of Vzz. These counts move charge from anions to cations, so they compare only between sites with like neighbours, and to about 0.03 electron. A positive imbalance makes Vzz more positive, but uneven p orbitals, which aren't counted, often outweigh it.", "The gradient at Au is less sure than the known error says. Those of linear gold(I) were 11 to 38% too small, and those of square-planar gold(III) up to 1.9 mm/s off, most of all where the measured one is near zero.", "At Ba, Ag and Ga, a coarser mesh of k-points may change the gradient by up to a quarter, or by 0.04 × 10²¹ V/m² where it is small."]}, "run_times": {"this_property": ["r²SCAN single point with electric field gradients (6 atoms, 3,564 k-points): 52 s on 4 vCPUs (Intel Xeon).", "r²SCAN single point with electric field gradients on a coarser k-mesh as a check (6 atoms, 1,728 k-points): 16 s on 4 vCPUs (Intel Xeon).", "r²SCAN single point (6 atoms, 847 k-points): 19 s on 4 vCPUs (AMD EPYC).", "Together these used 5.8 vCPU-minutes."]}}